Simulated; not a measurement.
{"formula": "YTaO4", "space_group": "C2/c", "property": "point defect", "of": {"defect": "O vacancy", "site": ["O", "8f", 0.2426, 0.4686, 0.2118]}, "method": {"name": "r²SCAN supercell at one k-point, searched from several starting structures in PBEsol, corrected for its size, and set against HSE06's band edges", "program": "VASP 6.6.1, with our DFT code for the band edges and the permittivity, and pydefect 0.10.1 for the correction", "known_error": "Seven anion vacancies' levels were 0.6 eV from measured ones on average; formation energies were 0.5 eV off for Schottky and Frenkel pairs, nearly all in halides, and a like calculation of neutral oxygen vacancies was 0.8 eV off."}, "notes": ["Charges from +2 to −2 were calculated, in a supercell of 60 atoms whose images lie 9.8 Å apart. There, at one mean-value k-point, away from Γ, VASP relaxed eleven defect structures with PBEsol, and then, with r²SCAN, the best at each charge that the defect held. A relaxation stops, often at its first step in the second functional, once it is predicted to gain under 4 meV more in the first or 8 meV in the second, and that gain is counted. One that runs out of steps may have up to 50 meV left. The size correction (after Kumagai and Oba) uses a static permittivity of 13 to 29 by axis. Of two sites it is on the one that is lowest at a charge of +2, by 0.07 eV in PBEsol. Its other charges were started only there, and on another site its levels may differ.", "The remaining notes are on the crystal's structure and ground state.", "In a wide-gap oxide of Ti, V, Nb, Ta, Mo or W, the gap in r²SCAN is typically 0 to 15% below the measured edge of absorption, by our tests."], "caution": "Some of these results are doubtful; see the notes after them.", "structure": {"cell": {"a": 6.99, "b": 10.966, "c": 5.06, "beta": 130.65}, "sites": [["Y", "4e", 0, 0.1314, 0.25], ["Ta", "4e", 0, 0.6018, 0.25], ["O", "8f", 0.1575, 0.2903, 0.6607], ["O", "8f", 0.2426, 0.4686, 0.2118]], "relaxed_in": "r²SCAN", "starting_structure": "a calculated one from the Materials Project"}, "values": {"host_band_gap_eV": 5.71, "stable_charges": [2, 1, 0, -1, -2], "transition_levels": [{"charges": "+2/+1", "above_valence_band_eV": 3.44, "below_conduction_band_eV": 2.27}, {"charges": "+1/0", "above_valence_band_eV": 3.85, "below_conduction_band_eV": 1.87}, {"charges": "0/-1", "above_valence_band_eV": 5.12, "below_conduction_band_eV": 0.59}, {"charges": "-1/-2", "above_valence_band_eV": 5.61, "below_conduction_band_eV": 0.11}], "formation_energy_with_fermi_level_at_valence_band_top_eV": {"+2": -5.58, "+1": -2.14, "0": 1.71, "-1": 6.83, "-2": 12.43}, "formation_energy_with_fermi_level_in_mid_gap_eV": 0.13, "growth_for_these_energies": {"favours_the_defect": "most", "chemical_potentials_from_elements_at_0_K_eV": {"O": -4.64}, "in_equilibrium_with": ["elemental Ta", "solid Y₃TaO₇ from the Materials Project"]}, "opposite_growth": {"chemical_potentials_from_elements_at_0_K_eV": {"O": -1.1}, "in_equilibrium_with": ["O₂ gas at 1000 K and 1 bar"], "adds_to_formation_energy_eV": 3.54}, "unpaired_electrons": {"+2": 0, "+1": 1, "0": 0, "-1": 1, "-2": 0}, "capture_of_a_carrier": {"charge_before": 1, "captures": "hole", "zero_phonon_line_eV": 3.44, "relaxation_energy_eV": 1.36, "mean_phonon_energy_meV": 45, "huang_rhys_factor": 30.0, "classical_barrier_to_nonradiative_capture_eV": 0.8, "emission_peak_if_radiative_eV": 2.09, "emission_width_at_300_K_eV": 0.7}}, "ground_state": {"method": "r²SCAN", "program": "our DFT code", "energy_above_hull_meV_per_atom": 0, "magnetic_order": "none"}, "notes_on_the_results": {"notes": ["Aligned by the mean electrostatic potential, HSE06's valence-band top lies 0.72 eV below r²SCAN's, and its conduction-band bottom 0.36 eV above r²SCAN's, whose gap is 4.63 eV with the supercell's settings. These values leave out spin–orbit coupling, which hardly changes the ground state's gap. Unless it is said below, a deep level stays put while those edges move, so its depth changes by that edge's shift.", "At a charge of +2, its 2 nearest Ta (at first 1.94 to 2.34 Å away) move by 0.1 to 0.6 Å outwards, and its nearest Y (at first 2.34 Å away) moves about 0.15 Å outwards. At a charge of +1, with one unpaired electron and 59% of the atoms' spin on one Ta, its 2 nearest Ta (at first 1.94 to 2.34 Å away) move about 0.1 Å outwards, and its nearest Y (at first 2.34 Å away) moves about 0.1 Å outwards. At a charge of 0, its 2 nearest Ta (at first 1.94 to 2.34 Å away) move by under 0.05 Å on average, and its nearest Y (at first 2.34 Å away) moves by under 0.05 Å on average. At a charge of −1, with one unpaired electron and 59% of the atoms' spin on one Ta, its 2 nearest Ta (at first 1.94 to 2.34 Å away) move about 0.1 Å inwards, and its nearest Y (at first 2.34 Å away) moves about 0.05 Å inwards. At a charge of −2, its 2 nearest Ta (at first 1.94 to 2.34 Å away) move about 0.15 Å inwards, and its nearest Y (at first 2.34 Å away) moves about 0.1 Å inwards.", "At a charge of +1 the defect can capture a hole from the valence-band top, which frees 3.44 eV. The atoms then move, by 6.7 amu^½ Å in mass-weighted distance, and give 1.36 eV to phonons, so the emission peaks at 2.09 eV. Of that relaxation, 0.40 eV is the correction for the cell's size, mostly for the ions' polarisation beyond it. The motion and its forces are only those within the cell. By the forces that set off that motion, the phonons' mean energy is 45 meV, and so the Huang–Rhys factor is 30. That makes the band 0.58 eV wide at half its height in the cold, and 0.70 eV at 300 K. The two states' parabolas cross 0.80 eV up, which is the classical barrier to capture without light. Any error in HSE06's gap passes into these energies. Stiff modes rule the phonons' mean energy, so the Huang–Rhys factor is a lower bound. The hole is taken from its band's edge, though by this method it first traps itself in this crystal, by 0.46 eV, which would lower the zero-phonon line by as much. In our tests in GaN, this method's emission peaks were 0.15 to 0.9 eV too low.", "That near the conduction-band bottom, and at so high a charge, (−1/−2) may not lie in the gap at all, given the error of the correction for the cell's size.", "O₂ is taken as no richer than at 1000 K and 1 bar, and all else is at 0 K. With the Fermi level less than 2.79 eV above the valence-band top its energy is below zero, so it would form until it had pushed the Fermi level back.", "The level (−1/−2) lies inside r²SCAN's own conduction band, and would leave the gap if it moved with that edge to HSE06's. By this method, the last electron at a charge of −1 and −2 is bound hardly more deeply, if at all, than one that traps itself in the perfect crystal, which gains 0.62 eV with its self-interaction avoided. So it may belong or pass to the host, and those charges may not be stable. In such a compound of Ta, HSE06's gap may be too wide as well as too narrow, and the levels' depths err with it. The edges' error also passes into the formation energies of charged states, and of those with a shallow or localised carrier.", "Another form of this crystal is 4 meV per atom lower, so this one may be unstable to a distortion that this supercell can't hold."]}, "run_times": {"this_property": ["Our DFT code, r²SCAN single point (12 atoms, 75 k-points): 8 s on 4 vCPUs (AMD EPYC).", "Our DFT code, HSE06 single point with band energies (12 atoms, 45 k-points, bands at 4 k-points): 39 s on 16 vCPUs (AMD EPYC).", "Our DFT code, r²SCAN single point with band energies (12 atoms, 147 k-points, bands at 4 k-points): 11 s on 4 vCPUs (AMD EPYC).", "Our DFT code, r²SCAN DFPT Γ-point phonons, permittivity and Born charges with their ground state (12 atoms, 75 k-points, further k-points of its own for the field's response): 18 s on 16 vCPUs (AMD EPYC).", "pydefect, finite-size charge corrections, 15 runs: 2 to 4 s each on 4 vCPUs, summing to 37 s.", "Its runs, timed or not, include those on the perfect crystal, and any on an element, but not those behind its hull of competing phases."]}}